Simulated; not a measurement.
{"formula": "EuPdSi", "space_group": "P2_13", "property": "Mössbauer parameters", "of": {"nucleus": "151Eu"}, "method": {"name": "r²SCAN", "program": "dft", "known_error": "In our tests its isomer shifts missed 26 measured ones by 1.3 mm/s on average, of a range of 14."}, "notes": ["The parameters are for atoms at rest. Velocities are for the γ ray of 21.54 keV. The coupling is eQVzz, for the ground level's tabulated quadrupole moment Q of +903 mb (Stone, IAEA, INDC(NDS)-0833, 2021).", "The isomer shift is against EuF₃, from the density at the nucleus by a straight line that is fitted to the measured shifts of 26 sites. It spreads the shifts of Eu(II) about half as widely again as they are measured. For Eu(III) it has held only in oxides and a fluoride. Beside Cl and Br, r²SCAN left that ion partly divalent, and its shift 4 mm/s too low. We haven't compared this nucleus's calculated couplings with measured ones.", "Spin–orbit coupling is left out, which can move the gradients at and beside Eu. In our tests it moved some heavy elements' by next to nothing, and Bi's in Bi₂Se₃ by over half.", "The gradients are those of the magnetic state, whose order, uneven filling of the orbitals or slight distortion can give a site a gradient or an asymmetry that the structure's symmetry forbids.", "In a metal, Eu that is really trivalent or of intermediate valence can come out too nearly divalent, with a shift that is several mm/s too low.", "The remaining notes are on the crystal's structure and ground state.", "r²SCAN puts Eu's filled 4f levels too high, which narrows the gap of a compound of divalent Eu or closes it, and its volume can be 5% too small.", "r²SCAN can choose the wrong magnetic order in a metal."], "caution": "The crystal's structure or ground state is in some doubt; see the notes after the results.", "values": {"sites": {"Eu": {"isomer_shift_mm_per_s": -8.6, "quadrupole_coupling_mm_per_s": 0.15, "Vzz_1e21_V_per_m2": 0.117, "asymmetry": 0, "Vzz_axis": "along ⟨111⟩ (along its bonds to Pd and Si)"}}}, "structure": {"cell": {"a": 6.425}, "sites": [["Eu", "4a", 0.1241, 0.1241, 0.1241], ["Pd", "4a", 0.4135, 0.4135, 0.4135], ["Si", "4a", 0.8313, 0.8313, 0.8313]], "relaxed_in": "r²SCAN", "starting_structure": "a calculated one from the Materials Project"}, "ground_state": {"method": "r²SCAN", "program": "dft", "energy_above_hull_meV_per_atom": 0, "magnetic_order": "ferromagnetic", "kind_of_order_is_decided_in_this_method": false}, "notes_on_the_results": {"notes": ["No hyperfine field is given, since in our tests at Eu and Gd its contact part was 3 to 8 times the whole measured field.", "The remaining notes are on the crystal's structure and ground state.", "The magnetic order is undecided, since the lowest states are too close to rank with confidence."]}, "run_times": {"this_property": ["r²SCAN single point with electric field gradients, 2 runs (12 atoms, spin-polarised): 37 s (432 k-points) and 53 s (686 k-points) on 16 vCPUs (AMD EPYC)."]}}